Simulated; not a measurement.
{"material": "amorphous N₅₀Si₅₀ at 2.854 g/cm³", "nominal_atomic_percent": {"N": 50.0, "Si": 50.0}, "how_its_cells_were_made": "Learned potentials (NEPs) cooled 6 melts of about 100 atoms (starting temperature 4100 to 4500 K) at 7.6 to 120 K/ps, at the stated density. Of several coolings of each, the amorphous one of lowest energy was annealed by the learned potential PET-MAD. The amorphous ones were 6 from NEP89. VASP, in r²SCAN+rVV10 without spin, then relaxed each glass's atoms at 0 K. Springs hindered gas molecules from forming while it was hot. The density is an input. So fast a quench leaves far more dangling bonds than a real film has, and the composition may really crystallise or unmix.", "cell": "Number 2 of 6. One cell's values scatter about the glass's.", "atoms_in_the_cell": {"N": 50, "Si": 50}, "structure": {"method": "A learned potential's quench, last relaxed in r²SCAN+rVV10 by our DFT code.", "cubic_cell_side_angstrom": 10.698, "positions_angstrom": {"N": [[3.93, 10.01, 8.93], [9.78, 5.76, 3.06], [6.41, 0.29, 10.55], [10.39, 3.42, 2.02], [6.2, 6.35, 10.2], [5.99, 8.6, 1.03], [8.45, 1.79, 1.19], [5.32, 6.63, 5.03], [5.93, 2.94, 1.35], [2.62, 0.64, 6.45], [9.96, 10.06, 8.98], [9.33, 3.2, 4.78], [4.3, 4.23, 10.12], [9.76, 3.07, 9.7], [7.06, 4.57, 6.06], [3.7, 10.32, 1.08], [1.02, 3.23, 7.38], [8.69, 9.73, 1.12], [7.68, 1.06, 5.22], [1.61, 6.13, 6.93], [5.95, 0.07, 7.46], [1.58, 9.47, 10.62], [6.02, 7.9, 7.52], [4.44, 8.68, 3.29], [4.86, 2.02, 9.25], [7.1, 3.57, 9.52], [6.31, 0.19, 2.64], [2.73, 6.48, 3.88], [7.95, 6.01, 8.52], [7.11, 5.18, 3.34], [8.17, 6.99, 5.68], [9.83, 5.07, 6.58], [3.8, 8.76, 6.16], [10.0, 7.51, 7.89], [8.71, 9.37, 3.91], [4.94, 5.99, 2.11], [2.42, 3.98, 2.04], [6.19, 9.51, 5.12], [1.04, 4.35, 4.59], [8.44, 9.49, 6.69], [1.22, 1.14, 8.76], [7.8, 8.53, 9.55], [8.34, 4.93, 0.76], [8.09, 1.28, 8.03], [0.18, 8.01, 5.44], [1.61, 9.08, 7.86], [3.73, 7.64, 0.04], [1.59, 3.39, 10.47], [0.8, 1.12, 1.2], [10.32, 0.94, 6.48]], "Si": [[0.8, 7.7, 7.06], [4.04, 3.52, 8.34], [1.39, 7.7, 4.07], [8.82, 8.42, 2.3], [6.68, 9.35, 6.78], [8.96, 6.36, 7.19], [9.18, 3.35, 0.72], [9.38, 1.5, 5.07], [6.75, 1.36, 1.32], [5.07, 9.69, 2.02], [5.22, 7.05, 0.71], [0.72, 2.8, 9.13], [5.69, 4.32, 2.65], [2.84, 4.47, 0.32], [10.13, 10.62, 3.62], [3.22, 0.87, 4.75], [8.64, 3.87, 6.3], [3.41, 9.29, 10.4], [9.23, 0.09, 7.57], [2.53, 6.53, 10.05], [1.67, 9.96, 3.62], [7.46, 5.18, 9.97], [9.53, 8.42, 9.29], [1.95, 10.51, 1.42], [2.52, 4.68, 3.72], [4.38, 6.94, 3.55], [10.28, 4.17, 3.63], [4.5, 9.57, 4.79], [1.17, 2.87, 1.37], [5.57, 3.12, 10.32], [3.14, 5.85, 7.82], [9.12, 8.42, 5.45], [9.64, 0.54, 1.52], [7.17, 10.49, 4.16], [8.41, 2.87, 8.56], [4.65, 7.27, 6.6], [3.09, 9.84, 7.33], [7.24, 9.49, 0.16], [0.93, 10.2, 9.09], [0.64, 7.76, 0.08], [5.32, 0.43, 9.08], [5.64, 3.55, 6.52], [8.26, 5.89, 2.26], [0.78, 4.68, 6.37], [6.92, 5.91, 4.99], [1.21, 1.49, 7.06], [0.01, 7.14, 2.39], [6.84, 7.28, 8.88], [6.82, 1.44, 6.78], [4.36, 3.39, 4.51]]}}, "density": {"method": "It's an input.", "g_per_cm3": 2.85}, "pressure": {"method": "The static pressure at that density, in r²SCAN+rVV10 by our DFT code.", "known_error": "It was within 1.5 GPa of VASP's in 19 films. It depends on the quench, and isn't a prediction of a deposited film's stress.", "gpa": -5.9}, "thermal_conductivity": {"method": "Calculated by the harmonic theory of Allen and Feldman, in r²SCAN+rVV10 without spin, by our plane-wave PAW DFT code. That relaxed the cell's atoms again at its volume, to 0.003 eV/Å, and found its force constants by perturbation theory, at 500 eV and the k-point (¼, ¼, ¼). They were interpolated to 4×4×4 wavevectors. The long-ranged forces of the Born charges are left out in this cell, where the filled and empty levels at that k-point, which may be a defect's, lie within 0.5 eV, and the levels there are smeared by 0.05 eV. A mode's diffusivity sums its couplings to the others by the heat flux, and we gave that sum's delta function a Gaussian's standard deviation of 1.6 meV, which is four spacings of the lower half of the modes. The modes have Bose–Einstein statistics, and the structure is frozen at every temperature. Anharmonicity, the long free paths of sound waves, any electrons' heat and a film's interfaces are left out.", "known_error": "It failed its check, and can read far too low. For 17 films of silicon nitride, silicon and carbon at room temperature, it gave a median 0.7 of the measured value, and 0.4 to 1.0 for eight in ten. It told them apart no better than one constant does. Hydrogenated silicon came out at a third of the measured value, and a bulk diamond-like carbon at under a tenth. Three carbon films read 0.8 to 1.5 at room temperature, and 0.4 to 0.9 at 100 K.", "cautions": ["Some of these results are doubtful; see the notes after them."], "at_300_k_w_per_m_k": 1.29, "along_x_y_and_z_at_300_k_w_per_m_k": [1.26, 1.28, 1.32], "by_temperature_w_per_m_k": {"100 K": 0.52, "150 K": 0.817, "200 K": 1.03, "250 K": 1.18, "300 K": 1.29, "400 K": 1.42, "500 K": 1.5, "600 K": 1.54}, "notes_on_the_results": {"cautions": ["In this cell, halving or doubling the Gaussian changes the value at 300 K by 10%.", "In this cell, halving or doubling the Gaussian changes the value at 100 K by 23%."]}}, "run_times": ["r²SCAN+rVV10 relaxation, perturbation theory and Allen–Feldman sums in our DFT code (100 atoms): 560 s on 16 vCPUs (AMD EPYC)."]}